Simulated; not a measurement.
{"material": "amorphous SiO₂/largely crystalline HfO₂ with an oxide layer of 50% Eu and 50% Nb", "family": "dipole layers between amorphous silica and largely crystalline hafnia", "design": {"dopant": "Eu", "codopant": "Nb", "share": 50}, "added_cations_1e14_per_cm2": {"Eu": 3.63, "Nb": 3.63}, "method": "Learned potentials made this structure. NEP89 quenched the two films, and PET-MAD relaxed them, and then, with every mass set to 25 u, melted the middle of the stack at 5000 K, held it at 3200 K for 4.5 ps, cooled it to 1400 K in 9 ps and then to 100 K, and relaxed it. r²SCAN in VASP at 420 eV (PAW, Γ point, dipole correction) then relaxed it for up to 12 steps, towards 0.12 eV/Å. Atoms tagged 0 stayed where the potentials put them, and those tagged 2 moved as one body. A threshold shift is the vacuum step of a blank, which is the same stack with a layer of HfO₂, less this stack's. The learned potential is poor for open 4f shells, so it melted Y in place of Eu, and only the DFT relaxation tells the two apart. There Eu is trivalent, with its 4f electrons held in the core, so their levels are left out of the gap. Our DFT code has no PAW file of Eu, Gd or Yb with 4f in the core, so VASP calculated these cells. The undoped ones are our DFT code's.", "check_against_measurements": "This method missed its check: for six elements, differences between mean shifts were 0.32 V off, where 0.25 was allowed and predicting no change gives 0.44. That supports a large change's direction, and not its size. The other quantities are unchecked. No measured shift was compared for Eu. No measured shift was compared for Nb.", "limits": "There is no silicon channel, gate metal or fixed charge, and the layer was put at the interface by hand. The potentials have no explicit long-range electrostatics. PET-MAD's energies favour large dipoles more than r²SCAN's do, so it probably exaggerates differences between layers. The slab's free faces can set its gap. The melt's height is fixed by an assumed volume for each oxide, which the added thickness mostly repeats.", "note": "This is one small glass. Its step scatters from glass to glass by 0.6 to 1.2 V, depending on the layer, so only the mean of many is a prediction. A state's shares are of its weight inside VASP's PAW spheres, and another division would give other shares.", "zero_of_the_shifts": "The blank only adds HfO₂ to HfO₂, which should shift nothing, yet its vacuum step lies 0.26 ± 0.05 V from that of the stack with no layer, for an unknown cause. So the zero of these shifts is unsure by about that much, and those from the blank were mostly more negative than the measured ones. This layer's mean shift is negative from the blank and positive from the stack with no layer, so the calculation doesn't show which way it moves a threshold.", "threshold_shift_of_all_cells_V": {"mean": -0.213, "standard_error": 0.067, "cells": 127, "mean_from_the_stack_with_no_layer": 0.052}, "r2SCAN": {"vacuum_step_hafnia_less_silica_eV": -1.632, "slab_gap_eV": 2.573, "highest_filled_state_shares": {"O": 0.95, "Si": 0.0, "Hf": 0.05, "Nb": 0.0, "Eu": 0.0}, "lowest_empty_state_shares": {"O": 0.15, "Si": 0.01, "Hf": 0.0, "Nb": 0.81, "Eu": 0.02}, "threshold_shift_V": -0.264, "largest_force_left_eV_per_angstrom": 0.099, "dopants": {"Eu": {"effective_coordination_number": 5.16, "oxygen_bond_angstrom": 2.331, "share_of_its_oxygens_on_Si": 0.36, "share_of_its_oxygens_on_Hf": 0.5}, "Nb": {"effective_coordination_number": 4.67, "oxygen_bond_angstrom": 1.952, "share_of_its_oxygens_on_Si": 0.25, "share_of_its_oxygens_on_Hf": 0.44}}, "Si_O_Si_bridges": 41, "oxygens_on_one_Si": 14, "O_O_bonds": 0}, "structure_from_the_learned_potentials": {"cell_angstrom": [10.5, 10.5, 30.0], "elements": "O O O O Si Si O Si Si Si Si O O Si O O O O Si O O O Si O O O Si Si O Si Si Si Si O O O O Si O O O Si O Si O O O O Si O O O O O O Si Si O Si O O O O O Si O O O O Si O O Hf O O O O O O O O O O O O O O Hf O Hf O Hf O O Hf O O O O O Hf Hf O Hf O O O O O Hf O Hf Hf Hf O Hf O Hf O Hf O O O O O O Hf Hf Hf O Hf O O O Hf Hf Hf O O O O Hf Hf O O Nb O O O O O Eu Eu O O Nb Nb Eu O Nb O O O O O O Eu O", "tags": "111001101011111101001001001001000101011101111011100000110100111010100101112111121122211222112212121121212222222112221212121211122212112121121112111111111111111111111111", "positions_angstrom": [[1.49, 5.111, 11.46], [0.736, 4.349, 18.761], [1.114, 4.332, 13.923], [1.158, 9.436, 7.525], [10.282, 9.322, 8.332], [7.774, 4.127, 16.632], [3.991, 0.698, 12.842], [3.871, 9.848, 6.84], [1.342, 3.819, 12.403], [7.702, 5.45, 6.791], [3.745, 0.266, 9.706], [2.19, 8.667, 11.611], [0.812, 7.039, 10.013], [9.849, 8.606, 13.646], [4.746, 8.689, 12.708], [6.197, 5.951, 11.477], [6.388, 6.367, 6.592], [1.428, 0.796, 13.277], [8.786, 3.986, 9.184], [4.925, 8.612, 6.67], [10.243, 4.656, 9.46], [4.45, 1.598, 9.161], [5.206, 7.167, 7.353], [6.956, 0.887, 15.016], [5.641, 7.363, 8.918], [8.546, 9.056, 5.752], [3.468, 7.809, 12.163], [4.771, 2.083, 7.648], [7.656, 3.997, 6.057], [1.068, 5.443, 9.931], [1.164, 9.407, 5.914], [3.706, 4.853, 8.248], [9.131, 0.048, 6.155], [4.828, 4.934, 9.423], [3.899, 6.18, 7.312], [8.249, 3.468, 10.63], [9.299, 10.493, 7.784], [8.93, 3.257, 12.109], [6.497, 0.286, 12.554], [5.652, 9.476, 20.571], [9.624, 7.906, 7.871], [1.264, 0.354, 14.857], [3.007, 7.111, 13.572], [6.936, 1.561, 13.499], [4.862, 10.024, 10.594], [0.422, 7.996, 5.506], [2.509, 0.72, 10.687], [3.892, 6.901, 10.913], [5.273, 6.31, 10.21], [3.931, 3.467, 7.416], [6.352, 2.299, 7.516], [4.395, 0.877, 6.605], [0.125, 0.099, 5.448], [2.744, 9.601, 5.655], [8.358, 9.207, 13.88], [2.596, 1.245, 12.246], [9.46, 7.758, 6.235], [10.17, 8.404, 12.106], [7.792, 2.586, 6.862], [8.871, 6.288, 6.015], [8.428, 1.949, 12.923], [0.139, 1.142, 15.689], [9.963, 7.154, 14.37], [8.246, 1.367, 5.872], [5.074, 10.19, 12.179], [8.867, 2.793, 8.073], [2.627, 2.866, 12.242], [2.251, 5.004, 8.947], [7.91, 5.144, 8.397], [0.75, 8.383, 10.905], [3.472, 9.816, 8.427], [0.15, 9.489, 9.888], [10.004, 5.15, 14.602], [5.706, 5.909, 20.648], [1.473, 9.461, 24.549], [3.155, 9.558, 20.883], [2.676, 0.246, 15.629], [5.89, 7.646, 18.832], [5.783, 4.416, 18.495], [6.715, 5.963, 24.552], [3.308, 0.455, 18.658], [7.108, 6.942, 14.937], [1.787, 7.71, 22.732], [9.53, 9.466, 24.5], [9.527, 5.97, 24.507], [8.446, 0.593, 18.8], [0.659, 0.582, 18.794], [5.568, 0.713, 24.121], [4.317, 4.22, 22.539], [8.159, 5.966, 23.03], [8.39, 9.494, 20.852], [4.56, 7.696, 20.395], [4.317, 0.713, 22.534], [7.043, 4.215, 22.736], [7.249, 6.036, 19.184], [7.042, 0.714, 22.736], [0.481, 9.413, 20.703], [4.273, 5.973, 24.497], [6.749, 9.664, 16.997], [8.245, 4.145, 19.497], [5.571, 4.214, 24.124], [4.511, 0.739, 20.385], [7.041, 7.715, 22.739], [4.559, 4.242, 20.422], [1.79, 0.713, 22.732], [9.57, 0.714, 22.546], [9.529, 2.464, 24.501], [6.716, 9.465, 24.552], [1.788, 4.217, 22.727], [2.905, 9.462, 23.016], [4.274, 9.466, 24.489], [9.805, 0.686, 20.414], [1.887, 9.505, 19.252], [0.325, 0.712, 24.127], [9.569, 4.217, 22.547], [5.567, 7.714, 24.125], [8.387, 7.783, 18.941], [0.325, 4.213, 24.128], [0.295, 2.514, 20.544], [0.323, 7.712, 24.13], [0.535, 6.233, 20.342], [1.472, 5.959, 24.55], [5.853, 0.798, 18.763], [1.472, 2.466, 24.543], [7.759, 2.667, 17.37], [3.152, 2.401, 20.792], [7.226, 2.348, 19.32], [2.908, 5.964, 23.019], [8.157, 9.465, 23.028], [4.275, 2.465, 24.488], [9.976, 4.382, 20.414], [6.716, 2.464, 24.548], [3.053, 7.787, 19.009], [8.306, 2.072, 20.945], [8.159, 2.464, 23.027], [9.732, 7.801, 20.436], [2.906, 2.466, 23.014], [5.659, 2.549, 20.594], [8.686, 4.626, 13.028], [9.57, 7.711, 22.546], [8.502, 6.117, 20.903], [2.088, 5.899, 18.958], [7.058, 9.405, 19.088], [4.317, 7.713, 22.536], [4.954, 8.511, 15.562], [7.186, 8.665, 15.334], [0.538, 8.104, 18.306], [0.174, 6.012, 16.454], [8.978, 8.786, 16.336], [3.324, 4.23, 18.782], [2.069, 8.004, 16.082], [4.568, 0.469, 16.674], [6.328, 5.02, 13.481], [3.29, 5.932, 17.028], [0.019, 3.024, 11.909], [4.63, 4.428, 16.882], [3.649, 7.175, 15.38], [1.84, 2.439, 18.957], [8.969, 3.844, 15.587], [0.198, 7.82, 16.433], [4.553, 5.514, 15.035], [0.477, 9.348, 14.6], [4.072, 2.718, 16.685], [7.966, 5.542, 17.356], [6.094, 2.918, 13.342], [6.334, 4.196, 15.87], [8.695, 0.844, 16.5], [3.15, 5.888, 20.772]]}, "structure_after_r2SCAN": {"cell_angstrom": [10.5, 10.5, 30.0], "elements": "O O O O Si Si O Si Si Si Si O O Si O O O O Si O O O Si O O O Si Si O Si Si Si Si O O O O Si O O O Si O Si O O O O Si O O O O O O Si Si O Si O O O O O Si O O O O Si O O Hf O O O O O O O O O O O O O O Hf O Hf O Hf O O Hf O O O O O Hf Hf O Hf O O O O O Hf O Hf Hf Hf O Hf O Hf O Hf O O O O O O Hf Hf Hf O Hf O O O Hf Hf Hf O O O O Hf Hf O O Nb O O O O O Eu Eu O O Nb Nb Eu O Nb O O O O O O Eu O", "tags": "111001101011111101001001001001000101011101111011100000110100111010100101112111121122211222112212121121212222222112221212121211122212112121121112111111111111111111111111", "positions_angstrom": [[1.493, 5.009, 11.457], [0.612, 3.986, 18.618], [0.971, 4.16, 13.89], [1.158, 9.436, 7.525], [10.282, 9.322, 8.332], [7.601, 3.713, 16.507], [4.021, 0.608, 12.827], [3.871, 9.848, 6.84], [1.3, 3.7, 12.368], [7.702, 5.45, 6.791], [3.763, 0.252, 9.698], [2.12, 8.585, 11.65], [0.795, 6.981, 10.015], [9.777, 8.377, 13.616], [4.654, 8.586, 12.689], [6.196, 5.959, 11.432], [6.388, 6.367, 6.592], [1.439, 0.668, 13.261], [8.786, 3.986, 9.184], [4.925, 8.612, 6.67], [10.237, 4.624, 9.48], [4.45, 1.598, 9.161], [5.206, 7.167, 7.353], [7.047, 0.742, 14.944], [5.641, 7.363, 8.918], [8.546, 9.056, 5.752], [3.404, 7.696, 12.117], [4.771, 2.083, 7.648], [7.656, 3.997, 6.057], [1.069, 5.397, 9.939], [1.164, 9.407, 5.914], [3.706, 4.853, 8.248], [9.131, 0.048, 6.155], [4.847, 4.915, 9.402], [3.899, 6.18, 7.312], [8.201, 3.375, 10.568], [9.299, 10.493, 7.784], [8.919, 3.074, 12.001], [6.521, 0.048, 12.534], [5.554, 9.067, 20.42], [9.624, 7.906, 7.871], [1.255, 0.143, 14.808], [2.981, 6.84, 13.45], [6.996, 1.346, 13.421], [4.868, 9.967, 10.565], [0.422, 7.996, 5.506], [2.527, 0.66, 10.69], [3.855, 6.865, 10.828], [5.269, 6.306, 10.172], [3.931, 3.467, 7.416], [6.352, 2.299, 7.516], [4.395, 0.877, 6.605], [0.125, 0.099, 5.448], [2.744, 9.601, 5.655], [8.211, 8.809, 13.846], [2.61, 1.148, 12.255], [9.46, 7.758, 6.235], [10.08, 8.256, 12.066], [7.792, 2.586, 6.862], [8.871, 6.288, 6.015], [8.468, 1.734, 12.785], [0.319, 1.047, 15.765], [10.021, 6.913, 14.304], [8.246, 1.367, 5.872], [5.064, 10.062, 12.152], [8.867, 2.793, 8.073], [2.61, 2.771, 12.282], [2.251, 5.004, 8.947], [7.91, 5.144, 8.397], [0.696, 8.317, 10.9], [3.472, 9.816, 8.427], [0.136, 9.452, 9.897], [9.814, 4.891, 14.525], [5.594, 5.485, 20.503], [1.384, 9.036, 24.396], [3.064, 9.153, 20.759], [2.67, -0.217, 15.486], [5.822, 7.239, 18.712], [5.659, 3.911, 18.437], [6.626, 5.538, 24.399], [3.227, -0.014, 18.529], [7.203, 6.402, 14.897], [1.698, 7.286, 22.579], [9.442, 9.041, 24.346], [9.438, 5.545, 24.353], [8.347, 0.196, 18.699], [0.537, 0.049, 18.615], [5.479, 0.288, 23.967], [4.229, 3.795, 22.386], [8.071, 5.541, 22.877], [8.304, 9.063, 20.715], [4.496, 7.274, 20.269], [4.228, 0.288, 22.381], [6.954, 3.79, 22.583], [7.15, 5.618, 19.09], [6.953, 0.289, 22.583], [0.389, 8.978, 20.583], [4.184, 5.548, 24.344], [6.669, 9.276, 16.9], [8.143, 3.749, 19.392], [5.483, 3.79, 23.97], [4.41, 0.342, 20.252], [6.953, 7.29, 22.585], [4.447, 3.803, 20.295], [1.702, 0.288, 22.579], [9.481, 0.29, 22.393], [9.44, 2.039, 24.348], [6.627, 9.04, 24.399], [1.699, 3.792, 22.573], [2.816, 9.037, 22.863], [4.186, 9.041, 24.336], [9.725, 0.248, 20.269], [1.818, 9.056, 19.161], [0.236, 0.288, 23.974], [9.48, 3.792, 22.394], [5.478, 7.289, 23.971], [8.31, 7.358, 18.819], [0.237, 3.789, 23.974], [0.215, 2.054, 20.297], [0.234, 7.287, 23.977], [0.43, 5.748, 20.346], [1.383, 5.534, 24.397], [5.77, 0.416, 18.664], [1.383, 2.042, 24.39], [7.728, 2.29, 17.297], [3.062, 1.98, 20.599], [7.133, 1.956, 19.217], [2.819, 5.54, 22.866], [8.069, 9.04, 22.875], [4.186, 2.04, 24.335], [9.882, 3.914, 20.28], [6.627, 2.039, 24.394], [3.002, 7.364, 18.907], [8.255, 1.685, 20.812], [8.071, 2.039, 22.873], [9.659, 7.351, 20.316], [2.818, 2.041, 22.861], [5.574, 2.134, 20.501], [8.64, 4.439, 12.904], [9.481, 7.286, 22.393], [8.394, 5.71, 20.776], [1.936, 5.53, 18.927], [6.988, 8.993, 18.989], [4.228, 7.288, 22.383], [4.966, 8.023, 15.467], [7.126, 8.166, 15.314], [0.514, 7.492, 18.357], [-0.057, 5.552, 16.407], [8.911, 8.399, 16.314], [3.202, 3.893, 18.676], [1.89, 7.654, 15.962], [4.55, 0.091, 16.568], [6.24, 4.798, 13.335], [3.109, 5.56, 16.919], [0.015, 2.896, 11.788], [4.432, 4.003, 16.835], [3.534, 6.79, 15.295], [1.73, 2.001, 18.601], [8.738, 3.512, 15.384], [0.075, 7.364, 16.448], [4.417, 5.124, 14.949], [0.258, 9.297, 14.536], [3.765, 2.3, 16.639], [7.763, 5.124, 17.252], [6.122, 2.671, 13.188], [6.12, 3.708, 15.828], [8.771, 0.505, 16.389], [3.054, 5.479, 20.676]]}, "run_times": ["melt and quench of 2 cells with the learned potential PET-MAD, 64 runs (168 atoms): 2,501 to 6,194 s each on 4 vCPUs (AMD EPYC, Intel Xeon).", "r²SCAN relaxation in VASP, 128 runs (168 atoms): 1,434 to 18,487 s each on 16 vCPUs (AMD EPYC, Intel Xeon).", "HSE06 single point in VASP, 4 runs (168 atoms): 1,682 to 2,807 s each on 16 vCPUs (AMD EPYC, Intel Xeon)."]}